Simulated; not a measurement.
{"subject": "A step of wet etching: the Si–H bond of Si(SiH₃)(NH₂)(OH)–H, attacked in water by H₂O₂, as an oxidant, with 3 further water molecules", "context": "The cluster is a free molecule that stands for one site of silicon with nitrogen, with no lattice to hold it. The etchant is met in peroxide baths. Clusters and etchants are crossed systematically, so this needn't be a workable etch, and one step's rate isn't a film's etch rate.", "cluster_smiles": "N[Si:1](O)([SiH3])[H:2]", "etchant_smiles": "[OH:3][OH:4]", "numbered_atoms": "1 is the centre, 2 leaves it, and 3 or an atom like it attacks, and parts from 4. Protons on N, O, S and halogens are free to move, so the names are of the starting forms.", "total_charge": 0, "method": {"search": "A learned potential (OrbMol-v2), with a correction for the solvent that we fitted to DFT, searched at random for the complexes, intermediates and saddles, with protons passing directly or by way of the other molecules. It kept only paths on which the named etchant breaks the named bond, though a water may bind the centre too, and which leave the cluster's other bonds whole. So an attack by another of the molecules, on another bond or on a capping group may be faster. Most of that search ran on a quicker network that we taught to copy the potential, which then refined the lowest. All structures are closed shells, so no path by way of radicals, or of the solid's own electrons and holes, was searched.", "structures_and_vibrations": "B3LYP-D4 in PySCF, in a C-PCM continuum of water with SMD's radii (but at least 2 Å for metals), then converged the lowest candidates, followed each saddle downhill to both its ends by relaxations in short steps, and gave the vibrations, by differences of its forces. Its basis is def2-SVP on H to F, and def2-TZVP on heavier atoms without the main groups' f functions, with diffuse functions on N, chalcogens and halogens. Every structure, vibration and energy here is from DFT or beyond. ", "energies": "Final energies are single points by PySCF, in the def2-TZVPD basis with density fitting, in SMD's continuum of water at 25 °C, with SMD18's radii for Br and I and at least 2 Å for each metal. Elements past Kr have def2's scalar-relativistic core potentials, and there is no other relativity, no spin–orbit coupling and no counterpoise correction. The second continuum is C-PCM, with 1.2 times the van der Waals radii (1.32 Å for H, and at least 2.4 Å for metals) and no surface tensions. The values in a vacuum are on the same structures. There most ions with two or more negative charges don't bind their last electrons, which only the basis holds in. CCSD(T) is a composite estimate of its basis limit in a vacuum, with ωB97M-V's solvation energy added: Hartree–Fock in quadruple zeta, MP2's correlation extrapolated from triple and quadruple zeta (both by PySCF), and Psi4's DLPNO-CCSD(T) less its local MP2 in triple zeta, with its normal cut-offs, but for a tight one on pairs and looser ones on triples. The bases are jun-cc-pV(n+d)Z for H, B to F and Al to Cl, cc-pwCVnZ for the d block, and aug-cc-pwCVnZ less its highest diffuse shell for the heavier p block, with core potentials from Cu on. The d block's outer cores and the heavier p block's d shells are correlated, and other cores are frozen. On 14 small reactions of ours, the local approximation was 0.014 eV (0.6% of their mean size) from canonical CCSD(T) on average, and at most 0.04 eV (3%), and bound every complex a little too weakly.", "charges_and_bond_orders": "Charges, Wiberg's bond orders (both in intrinsic atomic orbitals) and frontier levels are ωB97M-V's in SMD. Atoms are numbered by their lines in that point's own structure, and angles are in degrees.", "free_energies": "A free energy adds to each method's energy the zero-point and thermal terms of a rigid rotor and harmonic oscillator, with Grimme's free-rotor entropy for soft modes, at 1 mol/L. Each state is the lowest arrangement that was found for it, with no symmetry number or entropy of conformers, so values are for one bond. Changes of conformer and of hydrogen bonds, the moves of protons away from an intermediate's centre or within the reactants' and products' complexes, and a metal's uptake of water are all taken to be fast.", "barriers_and_rates": "The barrier is the largest rise in free energy along the path, from the separate reactants, their complex, or any intermediate that is reached before that rise's top. B3LYP-D4, with estimated thermal terms, judges which minima off the path are so reached. But where such a minimum seemed deep enough to raise the barrier, and its way in lay within about 30 kJ/mol of that top, ωB97M-V at 25 °C settles it for all methods. Every method's barrier is along the path that is lowest by ωB97M-V, which needn't be its own lowest. Rates are Eyring's, with no tunnelling or recrossing. The continuum is that of pure water at 25 °C at every temperature, which is a rough stand-in for a hot or concentrated bath, and its own entropy is counted in the energy. Bringing molecules together costs a gas's entropy here, so a barrier from the separate reactants probably grows too fast with temperature, by roughly 15 kJ/mol in 100 K, and these rates give no reliable activation energy."}, "known_errors": "These calculations missed their check against measurements, in every method. On 31 measured rates of molecules in water, ωB97M-V's barriers are 13 kJ/mol (17%) off on average, which is over a hundredfold in rate. It orders 49 of 53 clearly different pairs of molecules' rates rightly, but its differences are about as far off as the measured ones are large. Against 19 etch rates of Si, Ge and their compounds, each taken as one site's barrier, it's 27 kJ/mol (30%) off, and orders only 16 of 21 clear pairs rightly, so it doesn't predict selectivities. Its 22 activation energies are 30 kJ/mol (51%) too low on average. No molecule tested an oxidation, fluoride's attack on Si, or any bond of Si or Ge but Si–O, and nothing tested HfO₂, ZrO₂, a low-k film or any III–V compound but AlN. For Si–Si and Si–H bonds, ωB97M-V's barriers are 4 kJ/mol (5%) off on average against five etch rates of silicon, in baths with no oxidant. In our oxidations by peroxides, ωB97M-V is on average 14 kJ/mol (about 12% of the barrier) above CCSD(T) at 100 highest saddles whose O–O is over 1.7 Å, by up to 49, but on average level with it at 292 shorter ones. So a barrier with a long O–O is probably too high, and its choice between two mechanisms with unlike O–O lengths is unreliable. The products' complex is the lowest oxidised form that was found, which may lie further steps beyond the last saddle. In our own tests, three new searches in place of the one, with an earlier and less thorough way of following them up, moved 102 barriers by 4 kJ/mol (6%) on average, 13 of them by over 10, and by at most 26. Converging and vibrating the structures again in a triple-zeta basis on every atom moved 21 smaller cases' barriers by 1.2 kJ/mol (1.4%) on average, and by at most 4. The forces leave out the grid's response. Adding it, on a finer grid, moved 34 structures' free energies by 0.3 kJ/mol on average (0.4% of a typical barrier), and by at most 3.", "separate_reactants": {"about": "The zero of every level is the cluster alone at 1 mol/L, and the etchant together with its waters at 1 mol/L, each in the continuum.", "cluster": {"centre": "Si2", "centre's_charge": 1.16, "centre's_neighbours": [{"atoms": "Si2–H7", "group": "H, which leaves", "length_ang": 1.481, "bond_order": 0.9, "charge": -0.18}, {"atoms": "Si2–N1", "group": "NH₂", "length_ang": 1.712, "bond_order": 0.89, "charge": -1.04, "hydrogen_bonds_accepted": 0, "angle_from_the_leaving_atom": 108}, {"atoms": "Si2–O3", "group": "OH", "length_ang": 1.674, "bond_order": 0.71, "charge": -0.92, "hydrogen_bonds_accepted": 0, "angle_from_the_leaving_atom": 102}, {"atoms": "Si2–Si4", "group": "SiH₃", "length_ang": 2.35, "bond_order": 0.94, "charge": 0.32, "angle_from_the_leaving_atom": 114}], "highest_filled_eV": -9.771, "lowest_empty_eV": 0.969}, "etchant_with_its_waters": {"molecules": "H₂O₂ + 3 H₂O", "highest_filled_eV": -10.452}}, "mechanism": "oxidation in several steps", "lowest_path_found": [{"point": "the reactants' complex", "molecules": "Si₂H₇NO + H₂O₂ + 3 H₂O", "free_energy_at_25_C_kJ_per_mol": {"ωB97M-V": 33.5, "PBE0-D3(BJ)": 23.2, "r²SCAN-D4": 18.6, "LC-ωPBE-D3(BJ)": 32.2, "CCSD(T)": 36.1, "ωB97M-V in C-PCM": 34.0}, "energy_without_thermal_terms_by_ωB97M-V_kJ_per_mol": -32.6, "centre": "Si2", "centre's_charge": 1.14, "centre's_neighbours": [{"atoms": "Si2–H5", "group": "H, which leaves", "length_ang": 1.489, "bond_order": 0.87, "charge": -0.18}, {"atoms": "Si2–N1", "group": "NH₃", "length_ang": 1.868, "bond_order": 0.56, "charge": -0.79, "hydrogen_bonds_accepted": 0, "angle_from_the_leaving_atom": 101}, {"atoms": "Si2–O3", "group": "O", "length_ang": 1.591, "bond_order": 1.0, "charge": -1.06, "hydrogen_bonds_accepted": 2, "angle_from_the_leaving_atom": 115}, {"atoms": "Si2–Si4", "group": "SiH₃", "length_ang": 2.354, "bond_order": 0.94, "charge": 0.33, "angle_from_the_leaving_atom": 112}]}, {"point": "saddle 1", "what": "Between the two ends of its descents, Si2–O6 forms and H13 moves from O8 to O3.", "unstable_mode_per_cm": "159i", "that_mode_mostly_changes": ["O8–H13", "O3–H13"], "free_energy_at_25_C_kJ_per_mol": {"ωB97M-V": 59.8, "PBE0-D3(BJ)": 50.5, "r²SCAN-D4": 39.7, "LC-ωPBE-D3(BJ)": 57.1, "CCSD(T)": 70.6, "ωB97M-V in C-PCM": 56.9}, "energy_without_thermal_terms_by_ωB97M-V_kJ_per_mol": 3.3, "centre": "Si2", "centre's_charge": 1.15, "centre's_neighbours": [{"atoms": "Si2–H5", "group": "H, which leaves", "length_ang": 1.48, "bond_order": 0.86, "charge": -0.19}, {"atoms": "Si2–N1", "group": "NH₃", "length_ang": 1.917, "bond_order": 0.51, "charge": -0.77, "hydrogen_bonds_accepted": 0, "angle_from_the_leaving_atom": 95}, {"atoms": "Si2–O3", "group": "OH", "length_ang": 1.614, "bond_order": 0.87, "charge": -0.98, "hydrogen_bonds_accepted": 0, "angle_from_the_leaving_atom": 119}, {"atoms": "Si2–Si4", "group": "SiH₃", "length_ang": 2.349, "bond_order": 0.93, "charge": 0.34, "angle_from_the_leaving_atom": 117}, {"atoms": "Si2–O6", "group": "OH(O)", "length_ang": 2.397, "bond_order": 0.18, "charge": -0.41, "hydrogen_bonds_accepted": 0, "angle_from_the_leaving_atom": 75}], "other_changing_bonds": [{"atoms": "O3–H13", "length_ang": 1.102, "bond_order": 0.53}, {"atoms": "O8–H13", "length_ang": 1.344, "bond_order": 0.32}]}, {"point": "intermediate 1", "what": "an adduct", "molecules": "Si₂H₉NO₃ + 3 H₂O", "free_energy_at_25_C_kJ_per_mol": {"ωB97M-V": 55.8, "PBE0-D3(BJ)": 52.2, "r²SCAN-D4": 41.6, "LC-ωPBE-D3(BJ)": 56.1, "CCSD(T)": 65.4, "ωB97M-V in C-PCM": 56.7}, "energy_without_thermal_terms_by_ωB97M-V_kJ_per_mol": -12.1, "centre": "Si2", "centre's_charge": 1.16, "centre's_neighbours": [{"atoms": "Si2–H5", "group": "H, which leaves", "length_ang": 1.484, "bond_order": 0.85, "charge": -0.2}, {"atoms": "Si2–N1", "group": "NH₃", "length_ang": 1.995, "bond_order": 0.43, "charge": -0.77, "hydrogen_bonds_accepted": 0, "angle_from_the_leaving_atom": 89}, {"atoms": "Si2–O3", "group": "OH", "length_ang": 1.66, "bond_order": 0.76, "charge": -0.93, "hydrogen_bonds_accepted": 0, "angle_from_the_leaving_atom": 119}, {"atoms": "Si2–Si4", "group": "SiH₃", "length_ang": 2.355, "bond_order": 0.92, "charge": 0.32, "angle_from_the_leaving_atom": 122}, {"atoms": "Si2–O6", "group": "OH(O)", "length_ang": 1.923, "bond_order": 0.41, "charge": -0.41, "hydrogen_bonds_accepted": 0, "angle_from_the_leaving_atom": 84}]}, {"point": "saddle 2", "what": "Between the two ends of its descents, H18 moves from O6 to O9, H21 moves from O9 to O10 and H24 moves from O10 to O8.", "unstable_mode_per_cm": "452i", "that_mode_mostly_changes": ["O6–H18", "O9–H18"], "free_energy_at_25_C_kJ_per_mol": {"ωB97M-V": 63.2, "PBE0-D3(BJ)": 49.0, "r²SCAN-D4": 32.9, "LC-ωPBE-D3(BJ)": 57.0, "CCSD(T)": 76.5, "ωB97M-V in C-PCM": 62.3}, "energy_without_thermal_terms_by_ωB97M-V_kJ_per_mol": 5.2, "centre": "Si2", "centre's_charge": 1.17, "centre's_neighbours": [{"atoms": "Si2–H5", "group": "H, which leaves", "length_ang": 1.487, "bond_order": 0.84, "charge": -0.21}, {"atoms": "Si2–N1", "group": "NH₃", "length_ang": 2.019, "bond_order": 0.41, "charge": -0.77, "hydrogen_bonds_accepted": 0, "angle_from_the_leaving_atom": 88}, {"atoms": "Si2–O3", "group": "OH", "length_ang": 1.656, "bond_order": 0.77, "charge": -0.96, "hydrogen_bonds_accepted": 0, "angle_from_the_leaving_atom": 120}, {"atoms": "Si2–Si4", "group": "SiH₃", "length_ang": 2.359, "bond_order": 0.91, "charge": 0.31, "angle_from_the_leaving_atom": 121}, {"atoms": "Si2–O6", "group": "O(O)", "length_ang": 1.876, "bond_order": 0.45, "charge": -0.46, "hydrogen_bonds_accepted": 1, "angle_from_the_leaving_atom": 84}], "other_changing_bonds": [{"atoms": "O6–H18", "length_ang": 1.255, "bond_order": 0.38}, {"atoms": "O8–H24", "length_ang": 1.499, "bond_order": 0.22}, {"atoms": "O9–H18", "length_ang": 1.166, "bond_order": 0.46}, {"atoms": "O9–H21", "length_ang": 1.042, "bond_order": 0.62}, {"atoms": "O10–H21", "length_ang": 1.495, "bond_order": 0.21}, {"atoms": "O10–H24", "length_ang": 1.039, "bond_order": 0.64}]}, {"point": "intermediate 2", "what": "an adduct", "molecules": "Si₂H₉NO₃ + 3 H₂O", "free_energy_at_25_C_kJ_per_mol": {"ωB97M-V": -13.4, "PBE0-D3(BJ)": -14.3, "r²SCAN-D4": -24.2, "LC-ωPBE-D3(BJ)": -9.9, "CCSD(T)": -9.3, "ωB97M-V in C-PCM": -15.6}, "energy_without_thermal_terms_by_ωB97M-V_kJ_per_mol": -80.4, "centre": "Si2", "centre's_charge": 1.19, "centre's_neighbours": [{"atoms": "Si2–H5", "group": "H, which leaves", "length_ang": 1.485, "bond_order": 0.85, "charge": -0.22}, {"atoms": "Si2–N1", "group": "NH₃", "length_ang": 2.07, "bond_order": 0.38, "charge": -0.77, "hydrogen_bonds_accepted": 0, "angle_from_the_leaving_atom": 86}, {"atoms": "Si2–O3", "group": "OH", "length_ang": 1.673, "bond_order": 0.73, "charge": -0.94, "hydrogen_bonds_accepted": 0, "angle_from_the_leaving_atom": 117}, {"atoms": "Si2–Si4", "group": "SiH₃", "length_ang": 2.367, "bond_order": 0.89, "charge": 0.3, "angle_from_the_leaving_atom": 121}, {"atoms": "Si2–O6", "group": "O(O)", "length_ang": 1.793, "bond_order": 0.54, "charge": -0.54, "hydrogen_bonds_accepted": 1, "angle_from_the_leaving_atom": 95}]}, {"point": "saddle 3", "what": "Between the two ends of its descents, H5–O6 forms, Si2–H5 breaks, O6–O7 breaks, H11 moves from N1 to O9 and H21 moves from O9 to O7.", "unstable_mode_per_cm": "708i", "that_mode_mostly_changes": ["H5–O6"], "free_energy_at_25_C_kJ_per_mol": {"ωB97M-V": 76.7, "PBE0-D3(BJ)": 54.1, "r²SCAN-D4": 10.3, "LC-ωPBE-D3(BJ)": 97.5, "CCSD(T)": 61.5, "ωB97M-V in C-PCM": 76.7}, "energy_without_thermal_terms_by_ωB97M-V_kJ_per_mol": 16.8, "centre": "Si2", "centre's_charge": 1.28, "centre's_neighbours": [{"atoms": "Si2–H5", "group": "H, which leaves", "length_ang": 1.616, "bond_order": 0.49, "charge": -0.13}, {"atoms": "Si2–N1", "group": "NH₃", "length_ang": 1.929, "bond_order": 0.46, "charge": -0.77, "hydrogen_bonds_accepted": 0, "angle_from_the_leaving_atom": 157}, {"atoms": "Si2–O3", "group": "OH", "length_ang": 1.651, "bond_order": 0.75, "charge": -0.94, "hydrogen_bonds_accepted": 0, "angle_from_the_leaving_atom": 100}, {"atoms": "Si2–Si4", "group": "SiH₃", "length_ang": 2.353, "bond_order": 0.9, "charge": 0.32, "angle_from_the_leaving_atom": 93}, {"atoms": "Si2–O6", "group": "O(O)", "length_ang": 1.682, "bond_order": 0.69, "charge": -0.58, "hydrogen_bonds_accepted": 1, "angle_from_the_leaving_atom": 61}], "other_changing_bonds": [{"atoms": "H5–O6", "length_ang": 1.68, "bond_order": 0.25}, {"atoms": "O6–O7", "length_ang": 1.752, "bond_order": 0.65}]}, {"point": "the products' complex", "molecules": "Si₂H₇NO₂ + 4 H₂O", "free_energy_at_25_C_kJ_per_mol": {"ωB97M-V": -429.2, "PBE0-D3(BJ)": -430.3, "r²SCAN-D4": -435.4, "LC-ωPBE-D3(BJ)": -427.8, "CCSD(T)": -437.7, "ωB97M-V in C-PCM": -431.7}, "energy_without_thermal_terms_by_ωB97M-V_kJ_per_mol": -497.2, "centre": "Si2", "centre's_charge": 1.49, "centre's_neighbours": [{"atoms": "Si2–H5", "group": "H(O), which leaves", "length_ang": 2.277, "bond_order": 0, "charge": 0.38}, {"atoms": "Si2–N1", "group": "NH₂", "length_ang": 1.746, "bond_order": 0.73, "charge": -1.02, "hydrogen_bonds_accepted": 1}, {"atoms": "Si2–O3", "group": "OH", "length_ang": 1.642, "bond_order": 0.79, "charge": -0.94, "hydrogen_bonds_accepted": 0}, {"atoms": "Si2–Si4", "group": "SiH₃", "length_ang": 2.344, "bond_order": 0.91, "charge": 0.32}, {"atoms": "Si2–O6", "group": "OH", "length_ang": 1.647, "bond_order": 0.78, "charge": -0.93, "hydrogen_bonds_accepted": 0}]}], "net_reaction": {"about": "That bond's reaction with the neutral reagent, between separate molecules in the continuum with no explicit water, each at 1 mol/L but for water, which is pure. The path's own products may differ from these, as by taking up water. Against eight measured equilibria, ωB97M-V's net reactions are 28 kJ/mol (109%) too favourable for the four in which HF replaces a borate's OH, and 6 (47%) off on average for the rest.", "smiles": "N[SiH](O)[SiH3] + OO >> N[Si](O)(O)[SiH3] + O", "free_energy_at_25_C_kJ_per_mol": {"ωB97M-V": -443.8, "PBE0-D3(BJ)": -437.2, "r²SCAN-D4": -442.2, "LC-ωPBE-D3(BJ)": -443.6, "CCSD(T)": -455.3, "ωB97M-V in C-PCM": -441.4}, "energy_without_thermal_terms_by_ωB97M-V_kJ_per_mol": -461.9}, "starts_in_the_search": 10099, "series": ["Si(SiH₃)(OH)R–H, in which what changes is the group R on the centre", "Si(SiH₃)(NH₂)(OH)–H with each etchant"], "structures_ang": {"the separate cluster": ["N -0.739 -1.439 0.769", "Si -0.156 -0.535 -0.562", "O -1.309 0.124 -1.582", "Si 1.218 1.164 0.304", "H -1.067 -0.982 1.619", "H -1.198 -2.340 0.639", "H 0.556 -1.468 -1.465", "H -1.874 0.830 -1.233", "H 2.437 0.593 0.938", "H 0.485 1.947 1.337", "H 1.648 2.105 -0.766"], "the reactants' complex": ["N -0.816 -1.178 0.909", "Si 1.024 -1.415 0.687", "O 1.379 -0.737 -0.709", "Si 2.033 -0.435 2.574", "H 1.128 -2.899 0.721", "O -1.495 -1.303 -1.961", "O -0.225 -1.504 -2.623", "O -1.081 1.644 1.316", "O -1.747 1.348 -2.292", "O 0.555 1.758 -0.894", "H -1.242 -1.775 1.628", "H -1.279 -1.377 0.000", "H 0.963 0.838 -0.852", "H 1.927 1.046 2.510", "H 1.396 -0.907 3.833", "H 3.474 -0.804 2.609", "H -1.045 -0.183 1.137", "H -1.667 -0.331 -2.121", "H 0.442 -1.218 -1.913", "H -0.496 1.843 0.546", "H -1.664 1.611 -3.222", "H -0.888 1.605 -1.871", "H 1.275 2.379 -1.078", "H -1.951 1.991 1.066"], "saddle 1": ["N 3.072 0.205 -0.922", "Si 1.199 -0.157 -0.735", "O 1.113 0.135 0.850", "Si 1.100 -2.371 -1.513", "H 0.758 0.898 -1.675", "O -1.182 -0.396 -0.870", "O -1.942 -1.219 0.040", "O -0.923 -0.232 2.155", "O -2.270 1.973 -0.537", "O -2.133 2.079 2.160", "H 3.406 0.127 -1.892", "H 3.655 -0.426 -0.358", "H 0.213 -0.046 1.460", "H 2.469 -2.935 -1.664", "H 0.427 -2.427 -2.836", "H 0.353 -3.222 -0.553", "H 3.299 1.159 -0.613", "H -1.622 0.511 -0.790", "H -0.773 -0.794 2.928", "H -1.586 -0.907 0.957", "H -2.262 2.085 0.453", "H -3.205 2.008 -0.792", "H -1.515 2.753 2.481", "H -1.649 1.197 2.265"], "intermediate 1": ["N 0.552 -1.501 2.748", "Si -0.135 -0.951 0.957", "O 0.998 0.262 0.968", "Si 0.381 -3.013 -0.059", "H -1.459 -0.695 1.577", "O -0.997 -0.393 -0.668", "O -0.203 -0.456 -1.895", "O 1.330 1.494 -1.441", "O -2.232 1.870 -0.735", "O -0.276 3.641 -1.334", "H 1.539 -1.784 2.740", "H 0.021 -2.282 3.150", "H 1.161 0.768 0.135", "H 1.687 -2.947 -0.767", "H 0.510 -4.074 0.982", "H -0.662 -3.454 -1.020", "H 0.482 -0.724 3.415", "H -1.478 0.512 -0.678", "H 0.735 0.690 -1.739", "H 2.194 1.383 -1.866", "H -1.569 2.584 -0.939", "H -2.593 2.094 0.137", "H -0.393 4.045 -2.208", "H 0.406 2.931 -1.460"], "saddle 2": ["N 0.572 -1.482 2.725", "Si -0.102 -0.894 0.914", "O 1.087 0.257 0.927", "Si 0.359 -2.986 -0.074", "H -1.412 -0.619 1.563", "O -0.962 -0.296 -0.642", "O -0.174 -0.384 -1.853", "O 1.330 1.562 -1.307", "O -2.175 1.793 -0.805", "O -0.332 3.464 -1.280", "H 1.548 -1.796 2.717", "H 0.015 -2.244 3.127", "H 1.231 0.801 0.083", "H 1.674 -2.968 -0.773", "H 0.445 -4.061 0.958", "H -0.677 -3.398 -1.057", "H 0.525 -0.701 3.389", "H -1.598 0.785 -0.698", "H 0.497 0.410 -1.734", "H 2.205 1.608 -1.716", "H -1.468 2.535 -0.996", "H -2.592 2.001 0.047", "H -0.422 3.856 -2.162", "H 0.426 2.757 -1.352"], "intermediate 2": ["N -2.657 1.897 -0.574", "Si -1.201 0.442 -0.803", "O -0.124 1.676 -0.462", "Si -2.239 -0.770 0.945", "H -1.680 0.342 -2.205", "O -0.020 -0.897 -0.960", "O 0.888 -0.739 -2.092", "O 2.527 0.871 -0.640", "O 1.406 -2.438 0.764", "O 3.353 -0.663 1.425", "H -2.490 2.652 -1.247", "H -2.672 2.333 0.354", "H 0.827 1.431 -0.456", "H -1.473 -1.944 1.440", "H -3.573 -1.262 0.494", "H -2.487 0.130 2.107", "H -3.603 1.548 -0.759", "H 0.842 -1.884 0.167", "H 1.619 -0.205 -1.688", "H 3.235 1.429 -0.995", "H 0.810 -2.720 1.475", "H 2.645 -1.346 1.290", "H 3.159 -0.262 2.285", "H 2.910 0.379 0.135"], "saddle 3": ["N 0.479 -1.819 -0.841", "Si 0.795 0.076 -0.682", "O -0.541 0.439 -1.580", "Si 2.855 0.182 -1.814", "H 1.035 1.493 0.058", "O 0.733 0.134 0.998", "O 0.430 -1.388 1.812", "O -2.035 2.507 -0.684", "O -2.265 -1.325 1.488", "O -1.740 1.396 1.810", "H -0.432 -2.088 -0.449", "H 0.477 -2.118 -1.823", "H -1.039 1.265 -1.341", "H 3.065 -0.909 -2.807", "H 2.945 1.484 -2.529", "H 3.968 0.125 -0.827", "H 1.180 -2.385 -0.351", "H 0.646 -1.056 2.699", "H -1.614 3.380 -0.682", "H -1.994 2.197 0.257", "H -1.291 -1.428 1.667", "H -2.707 -1.842 2.178", "H -0.795 1.175 1.692", "H -2.157 0.506 1.750"], "the products' complex": ["N 1.193 -1.161 -0.267", "Si 1.163 0.402 -1.045", "O -0.277 0.536 -1.823", "Si 2.857 0.731 -2.631", "H 0.706 1.572 0.853", "O 1.379 1.538 0.127", "O -0.574 -1.295 1.884", "O -2.977 -1.618 0.594", "O -2.415 0.963 -0.250", "O -0.667 1.423 1.935", "H 0.931 -1.948 -0.867", "H 2.073 -1.402 0.194", "H -1.103 0.670 -1.275", "H 2.726 -0.252 -3.741", "H 2.811 2.098 -3.217", "H 4.196 0.540 -2.010", "H 0.080 -1.296 1.123", "H -0.209 -1.892 2.554", "H -2.158 -1.616 1.146", "H -3.709 -1.694 1.224", "H -1.951 1.291 0.549", "H -2.727 0.064 0.014", "H -0.649 0.456 2.145", "H -0.697 1.889 2.784"]}, "run_times": ["search by a learned potential (OrbMol-v2) plus a model of solvation (24 atoms): 684 s on 32 vCPUs (AMD EPYC).", "convergence of saddles, with the descents to their ends, by B3LYP-D4 in C-PCM water, in PySCF, 4 runs (24 atoms): 313 to 752 s each on 8 vCPUs (AMD EPYC, Intel Xeon).", "relaxation of the lowest candidates by B3LYP-D4 in C-PCM water, in PySCF, 4 runs (24 atoms): 243 to 395 s each on 8 vCPUs (AMD EPYC, Intel Xeon).", "vibrations by B3LYP-D4 in C-PCM water, in PySCF, 7 runs (24 atoms): 433 to 591 s each on 16 vCPUs (AMD EPYC).", "search by a learned potential (OrbMol-v2) plus a model of solvation, 3 runs (11 to 13 atoms): 76 to 121 s each on 16 vCPUs (AMD EPYC).", "relaxation of the lowest candidates by B3LYP-D4 in C-PCM water, in PySCF, 5 runs (3 to 13 atoms): 17 to 130 s each on 4 vCPUs (AMD EPYC).", "vibrations by B3LYP-D4 in C-PCM water, in PySCF, 5 runs (3 to 13 atoms): 7 to 184 s each on 4 vCPUs (AMD EPYC, Intel Xeon).", "search by a learned potential (OrbMol-v2) plus a model of solvation, 2 runs (3 to 4 atoms): 10 to 60 s each on 4 vCPUs (AMD EPYC).", "def2-TZVPD single points in PySCF, in four functionals in SMD water, and in ωB97M-V also in C-PCM and a vacuum, 12 runs (3 to 24 atoms): 18 to 662 s each on 4 vCPUs (AMD EPYC, Intel Xeon)."]}